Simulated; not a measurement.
{"formula": "ZnFe2O4", "space_group": "Fd-3m", "property": "the optical frequencies, with the atoms that move in each", "method": {"name": "lattice dynamics at Γ, starting from the crystal as relaxed in PBE", "program": "our DFT code", "run_in": "PBE", "as_run": ["Our DFT code calculated the vibrations at Γ by perturbation theory in PBE, for the relaxed crystal, in its magnetic order and averaged over that order's domains."], "in_general": "The harmonic frequencies at the zone centre of the primitive cell are calculated in the ground state's own method and magnetic order, for a metal or an insulator. They leave out the longitudinal shift, anharmonicity and the rest of the zone, so they can't show that a crystal is stable. Against 15 or more crystals' measurements, r²SCAN's and HSE06's highest frequency was typically 2 or 3% off, more if soft. Our DFT code gives the force constants, or VASP the forces on displaced atoms, from which our own scripts take them. The scripts impose the crystal's symmetry and the acoustic sum rule, and find the modes."}, "notes": ["Our DFT code calculated the vibrations at Γ by perturbation theory in PBE, for the relaxed crystal, in its magnetic order and averaged over that order's domains."], "structure": {"origin_choice": 2, "cell": {"a": 8.493}, "sites": [["Zn", "8a", 0.125, 0.125, 0.125], ["Fe", "16d", 0.5, 0.5, 0.5], ["O", "32e", 0.2608, 0.2608, 0.2608]], "relaxed_in": "PBE", "starting_structure": "a measured one from the Crystallography Open Database"}, "values": {"lowest_optical_vibration_at_Γ_in_cm⁻¹": 90, "highest_vibration_at_Γ_without_the_longitudinal_shift_in_cm⁻¹": 590}, "notes_on_the_results": {"notes": ["Optical vibrations at Γ in cm⁻¹, each with the element that has the largest share of its kinetic energy: 90 (×3, 98% Fe), 140 (×3, 46% Fe), 160 (×3, 93% Zn), 174 (×2, 100% Fe), 248 (×3, 100% O), 264 (×3, 56% O), 301 (×2, 100% O), 302 (×3, 65% Fe), 310 (×3, 98% O), 354 (93% Fe), 358 (×3, 93% O), 435 (×2, 100% O), 464 (×3, 86% O), 485 (×3, 99% O), 581 (93% O), 590 (100% O). In a polar crystal these are the transverse frequencies.", "Each element's frequency in cm⁻¹, if one of its atoms moved in every primitive cell, all in step, with the other atoms held, as a root mean square over sites and directions: Zn 182, Fe 220 and O 382. The root mean square of all the frequencies at Γ, with the three acoustic ones as zero, is 319 cm⁻¹."]}, "run_times": {"this_calculation": ["Our DFT code, PBE DFPT Γ-point phonons with their ground state (28 atoms, 150 k-points, spin-polarised): 2.2 h on 16 vCPUs (AMD EPYC)."]}}